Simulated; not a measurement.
{"formula": "Ac4NiGa3O12", "space_group": "I4/mmm", "property": "orbital make-up of the electronic states", "method": {"name": "r²SCAN+U (U = 2.4 eV on Ni), with Löwdin's projections of the states", "program": "our DFT code", "known_error": "In our tests on eleven compounds of Cr to Ni, VASP's U, which acts on other orbitals than our DFT code's, gave the d states 1 to 9 points more of the valence edge, in one made the lowest empty state another band's, and moved the d states' centre up by up to 0.4 eV and the anion's p down by up to 0.6 in the five where those were compared, while another choice of orbitals often changes a share by 10 to 60% of itself."}, "notes": ["Our DFT code projects the states on free atoms' orbitals, made orthogonal by Löwdin's method, and our own script averages over energy, so counts and shares are approximate.", "A shell's centre is the mean energy of the middle 80% of its filled states, over all its element's atoms, and its marks are the means around their 10% and 90% points. Its count includes its share of the bonds, so a formally empty shell has one too.", "What a shell has below the lowest energy that is counted, as in the 2s bands of N, O and F, is left out, so its count can be short.", "Energies are from the valence-band top, and states are counted down to −12 eV, or −17 for Ga 4s. A shell may have gaps between its marks, so its centre is a mean and needn't be a level. Weight in a distant band can pull a mark far out, and the centre too.", "The U lowers the filled states of the shell that it acts on and raises the empty ones, so these figures depend on its size.", "The shares of the highest filled and the lowest empty state are means over any states that are degenerate with them. Those within 0.3 eV can differ, since a flatter band nearby can outweigh that state.", "The rest of the states lies in shells that aren't named, such as most elements' outer s, or in no orbital, as between the atoms. Most metals' empty p shells aren't projected on, so their neighbours' counts and shares take in part of that weight.", "The d shell of Ac is wide enough to take in part of the neighbours' states, so its weight in the filled states can be too high.", "The f shell of Ac is empty in the free atom, so its count is mixed in from other states, and its weight in the filled states depends much on the projection.", "The values leave out spin–orbit coupling.", "The remaining notes are on the crystal's structure and ground state.", "In our tests on oxides, the gap in r²SCAN with a U missed measured ones by 0.5 eV on average, and was about as often too wide as too narrow.", "r²SCAN+U can choose the wrong magnetic order, or give one to a crystal that really has none.", "With a U, an order of the d orbitals can distort a crystal far more than it really does."], "caution": "The crystal's structure or ground state is in some doubt; see the notes after the results.", "structure": {"cell": {"a": 7.905, "c": 7.801}, "sites": [["Ni", "2a", 0, 0, 0], ["Ga", "2b", 0, 0, 0.5], ["Ga", "4c", 0, 0.5, 0], ["Ac", "8f", 0.25, 0.25, 0.25], ["O", "4d", 0, 0.5, 0.25], ["O", "4e", 0, 0, 0.2417], ["O", "8i", 0.2537, 0, 0], ["O", "8j", 0.2535, 0.5, 0]], "relaxed_in": "r²SCAN+U (U = 2.4 eV on Ni)", "starting_structure": "a calculated one from the Alexandria database"}, "values": {"filled_shells": {"Ni 3d": {"electrons_per_atom": 8.0, "centre_eV": -3.59, "lower_mark_eV": -5.4, "upper_mark_eV": -1.3}, "Ga 4s": {"electrons_per_atom": 0.4, "centre_eV": -6.62, "lower_mark_eV": -8.1, "upper_mark_eV": -3.2}, "Ga 4p": {"electrons_per_atom": 0.7, "centre_eV": -4.45, "lower_mark_eV": -6.2, "upper_mark_eV": -2.2}, "Ac 6d": {"electrons_per_atom": 1.0, "centre_eV": -3.06, "lower_mark_eV": -5.3, "upper_mark_eV": -1.6}, "Ac 5f": {"electrons_per_atom": 0.4, "centre_eV": -2.8, "lower_mark_eV": -6.3, "upper_mark_eV": -1.2}, "O 2p": {"electrons_per_atom": 4.8, "centre_eV": -2.62, "lower_mark_eV": -5.4, "upper_mark_eV": -1.1}}, "shares_within_0.3_eV_of_the_valence_band_top_percent": {"O 2p": 73, "Ni 3d": 20, "Ga 4p": 1, "Ga 4s": 1, "the rest": 4}, "shares_within_0.3_eV_of_the_conduction_band_bottom_percent": {"O 2p": 54, "Ni 3d": 37, "Ga 4p": 2, "Ga 4s": 1, "the rest": 5}, "shares_of_the_highest_filled_state_percent": {"O 2p": 76, "Ni 3d": 19, "Ga 4s": 1, "the rest": 4}, "shares_of_the_lowest_empty_state_percent": {"O 2p": 48, "Ni 3d": 40, "Ga 4p": 3, "Ga 4s": 2, "Ac 5f": 1, "the rest": 6}}, "ground_state": {"method": "r²SCAN+U", "program": "our DFT code", "energy_above_hull_meV_per_atom": 19, "magnetic_order": "antiferromagnetic"}, "notes_on_the_results": {"notes": ["The remaining notes are on the crystal's structure and ground state.", "The crystal's relaxation began in space group Im-3m with 20 atoms in the primitive cell, and didn't keep that symmetry.", "The electrons with a U may settle in several states, and this is the lowest that a search found in this cell."]}, "run_times": {"this_property": ["Our DFT code, r²SCAN+U single point with density of states (40 atoms, 4×4×4 k-mesh, 7×7×7 k-mesh for the density of states, spin-polarised): 6.8 min on 16 vCPUs (Intel Xeon)."]}}